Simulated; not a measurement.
{"layers_of": "CN", "formula": "CN", "series": "Only the coverage changes.", "face": "Ru(0001)", "about": "Part of a network of reactions for the thermal atomic layer deposition of Ru on itself. The slab was cut from the crystal at rev-vdW-DF2's lattice (a = 2.711, c = 4.276 Å), and is 6.4 Å thick, with its lowest 50% of atoms held. In rev-vdW-DF2's tests of this slab with Cl, CO and an adatom, a finer k-mesh than the energies' moved an energy of adsorption by up to 0.01 eV (0.5%), a wider cell (where the site was the same) by 0.01 eV (0.6%), and more held layers by 0.07 eV (3.3%), where the percentages are of those energies' mean size.", "method": "Plane-wave PAW DFT in our DFT code. rev-vdW-DF2 made the structures and vibrations, from starts that learned potentials proposed, and r²SCAN+rVV10, optB88-vdW and RPBE are single points on those structures. optB88-vdW is close kin to rev-vdW-DF2, so their agreement shows little. RPBE has no dispersion, so it binds large fragments too weakly, to the slab and to each other. A star marks what is adsorbed. Energies are electronic, with no zero-point energy unless they say so. PET-MAD ran with D3 dispersion. The slab is Ru64, with its lowest 32 atoms held, in a cell of 1.02 nm² by 22.5 Å, with a dipole correction. Its k-mesh is 2×2 shifted for structures and 3×3 shifted for energies, which are extrapolated from a Gaussian smearing of 0.2 eV. Each energy had a search for lower electronic states. rev-vdW-DF2's also tested for a magnet, and the other methods have spin only where it found one. Each layer is the lowest that was found with every copy whole and touching the slab, and with no atom of the slab over about 1.8 Å from its site. It has to repeat with the cell, so an order that doesn't fit is missed. Copies may not come within bonding distance, of about 1.25 single bonds, except by metal, Si or B atoms, or as bare P. Nothing here tests a layer against breaking up, or against a compound of the film.", "known_errors": ["Against 9 binding energies of H, O and small molecules on Ru, Rh and Ir, derived from measurements, the mean absolute error was 0.33 eV (29% of the mean size) in rev-vdW-DF2, 0.49 (43%) in r²SCAN+rVV10, 0.33 (29%) in optB88-vdW and 0.29 (25%) in RPBE. In rev-vdW-DF2, all of them were too strong. RPBE's error is mostly that of NH₃ and two alkanes, which it binds too weakly or not at all. In rev-vdW-DF2, 7 differences between them of over 0.2 eV (0.61 on average) were 25% off, and 100% had the right sign. So rev-vdW-DF2 missed our pass mark (0.2 eV and 25%, with differences under 50% off and 85% right in sign). Trends between faces are barely tested. No measured case had a halogen, a precursor or a large ligand, or was on Mo or a compound.", "Against the 7 densest layers seen in vacuum on Ru and Rh, the mean absolute error was 0.10 of a layer (17% of the mean size) in rev-vdW-DF2, 0.14 (23%) in r²SCAN+rVV10, 0.10 (17%) in optB88-vdW and 0.08 (14%) in RPBE. Ours end where one more molecule binds by under 30 kT, partly at assumed temperatures, and Cl's and Br's were 56% and 31% too dense in rev-vdW-DF2, though slow sticking may limit the measured ones. Against 2 measured falls of binding with coverage on Ru, the mean absolute error was 0.18 eV (41% of the mean size) in rev-vdW-DF2, 0.15 (34%) in r²SCAN+rVV10, 0.18 (40%) in optB88-vdW and 0.07 (16%) in RPBE. So rev-vdW-DF2 met our pass mark (20% in the layers, and 0.2 eV and 50% in the falls). No measured case was of a large ligand, or on Mo or a compound.", "For 42 random fragments and faces, a search twice as long from another seed differed by 0.010 eV a copy on average over 216 counts (4% of their mean change with coverage), and 0.24 at worst, where no atom of the slab had moved by over 0.8 Å. Where one had, it was 0.037 eV a copy on average over 69 counts (11% of their mean change with coverage), and 0.23 at worst.", "In 54 random cases with no spin in the narrower cells, VASP's r²SCAN+rVV10 gave the changes in a copy's mean energy with coverage within 0.011 eV of this program's on average (2.4% of their mean size), and 0.05 eV at worst."], "search": "At each count the learned potential PET-MAD began 64 to 112 relaxations, of ordered and random arrangements and of changes to the lowest. Another learned potential also ranked the lowest, with short anneals. DFT relaxed up to 5 of each count, and a lower one may exist.", "reaction": "CH4(g) + NH3(g) → CN* + 3.5 H2(g)", "how_to_read": "A further copy's energy is the mean for those added since the row before. Structures have z from the clean slab's highest atom. Only the last listed copy vibrates, with everything else still, and it needn't be a typical one.", "clean_face_in_rev-vdW-DF2": {"sides_Å": [[10.84, 0.0], [-5.42, 9.39]], "repeats_of_its_smallest_cell": 16, "work_function_eV": 5.3, "highest_atoms_Å": "Ru 0.01 1.56 -2.06; Ru -1.35 3.91 -2.06; Ru -2.70 6.26 -2.06; Ru -4.06 8.60 -2.06; Ru 2.72 1.56 -2.06; Ru 1.36 3.91 -2.06; Ru 0.01 6.26 -2.06; Ru -1.35 8.60 -2.06; Ru 5.43 1.56 -2.06; Ru 4.07 3.91 -2.06; Ru 2.72 6.26 -2.06; Ru 1.36 8.60 -2.06; Ru 8.14 1.56 -2.06; Ru 6.78 3.91 -2.06; Ru 5.43 6.26 -2.06; Ru 4.07 8.60 -2.06; Ru 1.36 0.78 0.00; Ru 0.00 3.13 0.00; Ru -1.35 5.48 0.00; Ru -2.71 7.82 0.00; Ru 4.07 0.78 0.00; Ru 2.71 3.13 0.00; Ru 1.36 5.48 0.00; Ru 0.00 7.82 0.00; Ru 6.78 0.78 0.00; Ru 5.42 3.13 0.00; Ru 4.07 5.48 0.00; Ru 2.71 7.82 0.00; Ru 9.49 0.78 0.00; Ru 8.13 3.13 0.00; Ru 6.78 5.48 0.00; Ru 5.42 7.82 0.00"}, "layers": [{"copies": 1, "per_nm²": 1.0, "each_further_copy_eV": {"rev-vdW-DF2": 1.68, "r²SCAN+rVV10": 1.82, "optB88-vdW": 1.68, "RPBE": 2.3, "range": "0.62 eV, 33% of their mean size (0.14 eV without RPBE)", "signs": "agree"}, "in_rev-vdW-DF2": {"copies_by_their_bonds": {"C to 3 Ru; N to 2 Ru": 1}, "bonds_to_the_slab_Å": {"C–Ru": "1.97 to 2.24", "N–Ru": "2.30 to 2.31"}, "mean_bader_charge_e": -0.77, "work_function_eV": 5.48, "largest_move_of_a_slab_atom_Å": 0.09, "the_last_copy's_wavenumbers_cm-1": "175 198 305 315 444 1589", "structure_Å": "C -1.35 8.82 1.44; N -1.36 7.66 1.87"}}, {"copies": 2, "per_nm²": 2.0, "each_further_copy_eV": {"rev-vdW-DF2": 1.71, "r²SCAN+rVV10": 1.85, "optB88-vdW": 1.7, "RPBE": 2.33, "range": "0.63 eV, 33% of their mean size (0.15 eV without RPBE)", "signs": "agree"}, "mean_of_all_copies_eV": {"rev-vdW-DF2": 1.7, "r²SCAN+rVV10": 1.83, "optB88-vdW": 1.69, "RPBE": 2.31}, "in_rev-vdW-DF2": {"copies_by_their_bonds": {"C to 3 Ru; N to 2 Ru": 2}, "bonds_to_the_slab_Å": {"C–Ru": "1.97 to 2.25", "N–Ru": "2.29 to 2.32"}, "to_the_nearest_other_copy_Å": "4.27", "mean_bader_charge_e": -0.75, "work_function_eV": 5.67, "largest_move_of_a_slab_atom_Å": 0.08, "the_last_copy's_wavenumbers_cm-1": "174 198 304 315 445 1594", "structure_Å": "C 5.41 6.49 1.46; N 5.42 5.32 1.89; C -1.35 4.13 1.44; N -1.38 2.97 1.87"}}, {"copies": 4, "per_nm²": 3.9, "each_further_copy_eV": {"rev-vdW-DF2": 1.78, "r²SCAN+rVV10": 1.93, "optB88-vdW": 1.77, "RPBE": 2.42, "range": "0.65 eV, 33% of their mean size (0.16 eV without RPBE)", "signs": "agree"}, "mean_of_all_copies_eV": {"rev-vdW-DF2": 1.74, "r²SCAN+rVV10": 1.88, "optB88-vdW": 1.73, "RPBE": 2.36}, "in_rev-vdW-DF2": {"copies_by_their_bonds": {"C to 3 Ru; N to 2 Ru": 4}, "bonds_to_the_slab_Å": {"C–Ru": "1.97 to 2.25", "N–Ru": "2.30 to 2.33"}, "to_the_nearest_other_copy_Å": "4.27", "mean_bader_charge_e": -0.72, "work_function_eV": 6.03, "largest_move_of_a_slab_atom_Å": 0.05, "the_last_copy's_wavenumbers_cm-1": "166 197 304 316 447 1614", "structure_Å": "C 4.06 8.83 1.47; N 4.05 7.67 1.89; C 5.42 1.79 1.47; N 5.40 0.62 1.89; C 1.35 4.14 1.47; N 1.33 2.97 1.89; C -2.71 6.49 1.47; N -2.73 5.32 1.89"}}, {"copies": 5, "per_nm²": 4.9, "each_further_copy_eV": {"rev-vdW-DF2": 2.26, "r²SCAN+rVV10": 2.46, "optB88-vdW": 2.19, "RPBE": 2.91, "range": "0.72 eV, 29% of their mean size (0.27 eV without RPBE)", "signs": "agree"}, "mean_of_all_copies_eV": {"rev-vdW-DF2": 1.84, "r²SCAN+rVV10": 1.99, "optB88-vdW": 1.82, "RPBE": 2.47}, "in_rev-vdW-DF2": {"copies_by_their_bonds": {"C to 3 Ru; N to 2 Ru": 4, "C to 3 Ru; N to 1 Ru": 1}, "bonds_to_the_slab_Å": {"C–Ru": "1.95 to 2.33", "N–Ru": "2.31 to 2.44"}, "to_the_nearest_other_copy_Å": "2.94 to 3.36", "mean_bader_charge_e": -0.66, "work_function_eV": 6.21, "largest_move_of_a_slab_atom_Å": 0.21, "the_last_copy_is_bonded": "C to 3 Ru; N to 2 Ru", "the_last_copy's_wavenumbers_cm-1": "135 205 307 329 457 1718", "structure_Å": "C -4.02 8.82 1.46; N -4.04 7.65 1.87; C 2.60 9.42 1.53; N 3.54 8.85 2.06; C -1.36 4.20 1.50; N -1.35 3.05 1.95; C 5.49 1.51 1.46; N 4.54 2.06 2.02; C 2.96 4.89 1.52; N 1.96 4.35 1.97"}}, {"copies": 7, "per_nm²": 6.9, "each_further_copy_eV": {"rev-vdW-DF2": 2.46, "r²SCAN+rVV10": 2.69, "optB88-vdW": 2.38, "RPBE": 3.07, "range": "0.69 eV, 26% of their mean size (0.31 eV without RPBE)", "signs": "agree"}, "mean_of_all_copies_eV": {"rev-vdW-DF2": 2.02, "r²SCAN+rVV10": 2.19, "optB88-vdW": 1.98, "RPBE": 2.64}, "in_rev-vdW-DF2": {"copies_by_their_bonds": {"C to 3 Ru; N to 2 Ru": 3, "C to 3 Ru; N to 1 Ru": 2, "C to 2 Ru; N to 1 Ru": 2}, "bonds_to_the_slab_Å": {"C–Ru": "1.95 to 2.28", "N–Ru": "2.21 to 2.48"}, "to_the_nearest_other_copy_Å": "2.81 to 2.98", "mean_bader_charge_e": -0.57, "work_function_eV": 6.72, "largest_move_of_a_slab_atom_Å": 0.21, "the_last_copy_is_bonded": "C to 2 Ru; N to 1 Ru", "the_last_copy's_wavenumbers_cm-1": "90 187 258 351 467 1865", "structure_Å": "C 8.04 1.56 1.45; N 9.01 2.08 2.00; C 4.06 6.92 1.53; N 4.08 8.02 2.07; C -0.15 4.82 1.52; N 0.84 4.34 2.04; C 4.10 4.00 1.46; N 4.18 2.90 1.99; C -2.76 6.26 1.44; N -3.58 5.67 2.15; C 0.48 9.14 1.68; N 0.03 8.27 2.35; C 2.32 -0.27 1.62; N 1.85 0.62 2.28"}}, {"copies": 8, "per_nm²": 7.9, "each_further_copy_eV": {"rev-vdW-DF2": 2.72, "r²SCAN+rVV10": 3.0, "optB88-vdW": 2.65, "RPBE": 3.48, "range": "0.83 eV, 28% of their mean size (0.35 eV without RPBE)", "signs": "agree"}, "mean_of_all_copies_eV": {"rev-vdW-DF2": 2.11, "r²SCAN+rVV10": 2.29, "optB88-vdW": 2.06, "RPBE": 2.75}, "in_rev-vdW-DF2": {"copies_by_their_bonds": {"C to 3 Ru; N to 1 Ru": 8}, "bonds_to_the_slab_Å": {"C–Ru": "1.97 to 2.37", "N–Ru": "2.31 to 2.42"}, "to_the_nearest_other_copy_Å": "2.84", "mean_bader_charge_e": -0.53, "work_function_eV": 6.97, "largest_move_of_a_slab_atom_Å": 0.17, "the_last_copy's_wavenumbers_cm-1": "123 163 292 357 465 1860", "structure_Å": "C -2.86 6.24 1.48; N -2.27 7.06 2.15; C 2.56 6.24 1.48; N 3.16 7.06 2.15; C 0.19 4.67 1.57; N -0.47 3.92 2.24; C -0.21 9.34 1.58; N 0.43 8.58 2.25; C 5.62 4.67 1.57; N 4.96 3.92 2.24; C 8.29 1.55 1.48; N 7.64 2.34 2.14; C 2.86 1.55 1.48; N 2.21 2.34 2.14; C 5.21 9.35 1.58; N 5.85 8.58 2.25"}}, {"copies": 9, "per_nm²": 8.8, "each_further_copy_eV": {"rev-vdW-DF2": 3.8, "r²SCAN+rVV10": 4.12, "optB88-vdW": 3.6, "RPBE": 4.45, "range": "0.85 eV, 21% of their mean size (0.52 eV without RPBE)", "signs": "agree"}, "mean_of_all_copies_eV": {"rev-vdW-DF2": 2.3, "r²SCAN+rVV10": 2.5, "optB88-vdW": 2.23, "RPBE": 2.94}, "in_rev-vdW-DF2": {"copies_by_their_bonds": {"C to 2 Ru; N to 1 Ru": 4, "C to 3 Ru": 2, "C to 3 Ru; N to 1 Ru": 2, "C to 2 Ru": 1}, "bonds_to_the_slab_Å": {"C–Ru": "1.96 to 2.52", "N–Ru": "2.29 to 2.48"}, "to_the_nearest_other_copy_Å": "2.68 to 2.85", "mean_bader_charge_e": -0.48, "work_function_eV": 7.38, "largest_move_of_a_slab_atom_Å": 0.22, "the_last_copy_is_bonded": "C to 2 Ru; N to 1 Ru", "the_last_copy's_wavenumbers_cm-1": "158 179 295 374 477 1927", "structure_Å": "C 4.78 8.98 1.64; N 5.38 8.14 2.25; C 9.04 2.03 1.67; N 8.64 2.91 2.36; C -0.07 4.98 1.61; N 0.83 4.89 2.39; C 1.84 2.36 1.59; N 1.16 1.72 2.33; C -1.23 8.51 1.45; N -2.09 9.08 2.10; C 5.88 1.89 1.66; N 6.29 1.09 2.44; C 4.61 4.25 1.63; N 4.07 5.10 2.28; C -2.67 5.85 1.57; N -3.64 5.81 2.27; C 1.36 7.69 1.66; N 2.32 7.69 2.36"}}, {"copies": 10, "per_nm²": 9.8, "each_further_copy_eV": {"rev-vdW-DF2": 4.01, "r²SCAN+rVV10": 4.47, "optB88-vdW": 4.02, "RPBE": 4.82, "range": "0.81 eV, 19% of their mean size (0.46 eV without RPBE)", "signs": "agree"}, "mean_of_all_copies_eV": {"rev-vdW-DF2": 2.47, "r²SCAN+rVV10": 2.69, "optB88-vdW": 2.41, "RPBE": 3.13}, "in_rev-vdW-DF2": {"copies_by_their_bonds": {"C to 3 Ru; N to 1 Ru": 4, "C to 2 Ru; N to 1 Ru": 2, "C to 2 Ru": 2, "C to 3 Ru; N to 2 Ru": 1, "C to 3 Ru": 1}, "bonds_to_the_slab_Å": {"C–Ru": "1.93 to 2.49", "N–Ru": "2.20 to 2.43"}, "to_the_nearest_other_copy_Å": "2.65 to 2.89", "mean_bader_charge_e": -0.46, "work_function_eV": 7.75, "largest_move_of_a_slab_atom_Å": 0.2, "the_last_copy_is_bonded": "C to 2 Ru; N to 1 Ru", "the_last_copy's_wavenumbers_cm-1": "176 189 293 354 465 1913", "structure_Å": "C 8.06 5.27 1.64; N 9.05 5.26 2.32; C 1.17 3.79 1.39; N 2.12 4.35 1.94; C 2.43 9.26 1.58; N 3.10 8.55 2.28; C 6.50 2.15 1.59; N 6.22 3.10 2.27; C -1.33 8.59 1.42; N -2.23 8.11 2.09; C 0.84 6.69 1.73; N 0.71 6.99 2.87; C 3.49 2.07 1.73; N 3.70 1.76 2.85; C 9.67 2.47 1.64; N 9.25 2.24 2.72; C 5.46 6.24 1.43; N 4.59 5.83 2.18; C 5.88 9.03 1.64; N 6.35 9.90 2.31"}}, {"copies": 12, "per_nm²": 11.8, "each_further_copy_eV": {"rev-vdW-DF2": 4.61, "r²SCAN+rVV10": 5.06, "optB88-vdW": 4.51, "RPBE": 5.26, "range": "0.75 eV, 15% of their mean size (0.55 eV without RPBE)", "signs": "agree"}, "mean_of_all_copies_eV": {"rev-vdW-DF2": 2.82, "r²SCAN+rVV10": 3.09, "optB88-vdW": 2.76, "RPBE": 3.48}, "in_rev-vdW-DF2": {"copies_by_their_bonds": {"C to 1 Ru": 4, "C to 3 Ru; N to 1 Ru": 3, "C to 3 Ru": 3, "C to 3 Ru; N to 2 Ru": 2}, "bonds_to_the_slab_Å": {"C–Ru": "1.94 to 2.50", "N–Ru": "2.30 to 2.42"}, "to_the_nearest_other_copy_Å": "2.17 to 2.82", "mean_bader_charge_e": -0.4, "work_function_eV": 8.83, "largest_move_of_a_slab_atom_Å": 0.26, "the_last_copy_is_bonded": "C to 1 Ru", "the_last_copy's_wavenumbers_cm-1": "118 133 318 344 396 2049", "structure_Å": "C 2.78 1.58 1.41; N 2.59 2.50 2.19; C 2.73 6.37 1.39; N 2.69 5.28 1.98; C 0.02 6.22 1.48; N 0.00 6.37 2.67; C -5.55 9.76 1.68; N -5.15 9.75 2.80; C 2.66 8.41 2.18; N 2.60 8.63 3.33; C -2.69 6.35 1.39; N -2.74 5.26 1.96; C -2.65 8.37 2.19; N -2.51 8.55 3.34; C 5.31 3.50 1.95; N 5.22 3.72 3.10; C 0.04 9.12 1.53; N -0.05 10.13 2.18; C 5.45 6.20 1.41; N 5.40 6.87 2.40; C -2.52 1.59 1.43; N -2.90 2.44 2.20; C -0.09 3.34 1.96; N -0.19 3.41 3.13"}}, {"copies": 14, "per_nm²": 13.8, "each_further_copy_eV": {"rev-vdW-DF2": 5.16, "r²SCAN+rVV10": 5.84, "optB88-vdW": 5.21, "RPBE": 6.26, "range": "1.10 eV, 20% of their mean size (0.68 eV without RPBE)", "signs": "agree"}, "mean_of_all_copies_eV": {"rev-vdW-DF2": 3.16, "r²SCAN+rVV10": 3.48, "optB88-vdW": 3.11, "RPBE": 3.88}, "in_rev-vdW-DF2": {"copies_by_their_bonds": {"C to 3 Ru": 13, "C to 3 Ru; N to 2 Ru": 1}, "bonds_to_the_slab_Å": {"C–Ru": "1.95 to 2.24", "N–Ru": "2.42"}, "to_the_nearest_other_copy_Å": "2.45 to 2.75", "mean_bader_charge_e": -0.37, "work_function_eV": 8.46, "largest_move_of_a_slab_atom_Å": 0.15, "the_last_copy_is_bonded": "C to 3 Ru", "the_last_copy's_wavenumbers_cm-1": "186 220 331 338 366 1769", "structure_Å": "C 5.39 6.24 1.60; N 5.46 6.29 2.79; C -1.36 8.60 1.58; N -1.35 8.60 2.78; C -4.11 8.62 1.52; N -4.22 8.83 2.70; C 9.70 2.47 1.48; N 8.76 1.93 2.03; C 1.29 3.87 1.54; N 1.11 3.77 2.72; C 4.09 8.65 1.52; N 4.13 8.85 2.70; C 5.48 1.59 1.54; N 5.62 1.58 2.74; C 2.73 6.24 1.59; N 2.66 6.27 2.79; C 2.66 1.60 1.53; N 2.44 1.56 2.71; C 4.06 3.93 1.60; N 4.05 3.86 2.79; C 1.42 8.64 1.54; N 1.47 8.78 2.74; C -2.72 6.20 1.53; N -2.61 6.03 2.71; C 0.00 6.18 1.53; N -0.13 6.04 2.72; C 6.83 3.90 1.52; N 7.02 3.85 2.71"}}], "denser_layers": "The search stopped once further copies bound over 3.5 eV more weakly than a lone one on PET-MAD. The last rows may lie past any real saturation.", "lower_structures": ["In rev-vdW-DF2, with 12 in the cell, a start in which two copies came within bonding distance ended 2.75 eV a cell lower, so that layer is at best metastable."], "whether_the_methods_agree_on_further_copies": {"margin_eV": 0.05, "on_each_member's_sign": {"agree": 10, "disagree": 0}, "on_each_pair's_order": {"agree": 44, "disagree": 0, "too_close_to_tell": 1}}, "run_times": ["a search for a fragment's layers with the learned potential PET-MAD (92 atoms): 2,597 s on 16 vCPUs (AMD EPYC).", "anneals by molecular dynamics, and relaxations with a learned potential, and not DFT, 10 runs (66 to 92 atoms): 76 to 111 s each on one shared H100.", "relaxations with a learned potential, and not DFT, 10 runs (66 to 92 atoms): 1 to 3 s each on one shared H100.", "rev-vdW-DF2 relaxation of a slab in our DFT code, 40 runs (64 to 92 atoms): 29 to 326 s each on 16 vCPUs (AMD EPYC, Intel Xeon).", "rev-vdW-DF2 single point on a slab in our DFT code, with a search for lower electronic states, 12 runs (64 to 92 atoms): 16 to 313 s each on 16 vCPUs (AMD EPYC).", "r²SCAN+rVV10 single point on a slab in our DFT code, with a search for lower electronic states, 11 runs (64 to 92 atoms): 111 to 187 s each on 16 vCPUs (AMD EPYC).", "optB88-vdW single point on a slab in our DFT code, with a search for lower electronic states, 11 runs (64 to 92 atoms): 32 to 64 s each on 16 vCPUs (AMD EPYC, Intel Xeon).", "RPBE single point on a slab in our DFT code, with a search for lower electronic states, 11 runs (64 to 92 atoms): 24 to 48 s each on 16 vCPUs (AMD EPYC).", "rev-vdW-DF2 force constants of an adsorbate by finite differences in our DFT code, 10 runs (66 to 92 atoms): 148 to 170 s each on 16 vCPUs (AMD EPYC)."]}